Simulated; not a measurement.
{"formula": "Sr2Sn", "space_group": "Fm-3m", "property": "relaxed structure and formation energy", "method": {"name": "r²SCAN", "program": "dft", "known_error": "On alloys and other crystals with few anions or none in our tests, it missed measured formation enthalpies by 0.05 eV per atom and volumes by 1.5% on average. Its competing phases and elements may have used any of our builds. Put on one zero, their energies agreed within 0.13 meV per atom in nine of ten, but about one magnetic run in fifty ended in another state."}, "notes": ["A learned potential took the relaxation's first steps, and DFT finished it. No distortion of lower symmetry was looked for, except any that an order of spins or orbitals brings, so the crystal may be unstable against one.", "The values with spin–orbit coupling rest on a further run, with no atom moved. All the others leave it out.", "The hull is built from a list of measured and predicted phases of these elements, in the same method. Most of those were relaxed by a learned potential and then loosely by DFT, which in a few left the potential's cell as it was.", "The formation energy is relative to fcc Sr (ferromagnetic in r²SCAN, unlike the real metal; the moments lower that metal by about 8 meV per Sr atom) and grey Sn."], "values": {"formation_energy_eV_per_atom": -0.737, "energy_above_hull_meV_per_atom": 16, "cohesive_energy_eV_per_atom": 3.02, "band_gap_eV": 0.71, "gap_is_direct": true, "least_direct_gap_eV": 0.71, "density_g_per_cm3": 3.8, "volume_Å3_per_atom": 42.81, "magnetic_order": "none", "formation_energy_with_spin_orbit_eV_per_atom": -0.739, "band_gap_with_spin_orbit_eV": 0.65, "least_direct_gap_with_spin_orbit_eV": 0.65, "dimensions_of_bonding": 3, "is_polar": false, "nearest_neighbours_Å": {"Sr–Sn": 3.47}, "neighbours": {"Sr": "4 Sn at 3.47 Å and 6 Sr at 4.00 Å", "Sn": "8 Sr at 3.47 Å [cube]"}, "lowest_mixture_of_other_formulas": [{"formula": "Sr9Sn5", "space_group": "R-3", "share_of_atoms": 0.667, "formation_energy_eV_per_atom": -0.736, "structure_is_by_analogy": true}, {"formula": "Sr5Sn2", "space_group": "C2/c", "share_of_atoms": 0.333, "formation_energy_eV_per_atom": -0.591, "structure_is_from": "Alexandria"}], "energy_above_that_mixture_meV_per_atom": -49}, "measured": ["Measured on Sr2Sn (NiSiTi type, Pnma): density 4.29 g/cm³ (X-ray diffraction).", "Measured on Sr2Sn (Pnma): volume 37.95 Å³/atom (diffraction).", "Measured on Sr2Sn (Pnma): volume 37.94 Å³/atom (diffraction)."], "structure": {"cell": {"a": 8.009}, "sites": [["Sr", "8c", 0.25, 0.25, 0.25], ["Sn", "4a", 0, 0, 0]], "relaxed_in": "r²SCAN", "before_relaxation": {"source": "a calculated one from the Alexandria database", "space_group": "Fm-3m", "cell": {"a": 8.024}, "sites": [["Sr", "8c", 0.25, 0.25, 0.25], ["Sn", "4a", 0, 0, 0]]}}, "notes_on_the_results": {"notes": ["The crystal lies 16 meV per atom above another structure of this formula, a measured one (COD 1528200) in space group Pnma. That structure has a formation energy of −0.753 eV per atom and 38.1 Å³ per atom, and is listed with 12 atoms in its primitive cell. On its own mesh of k-points, that structure's gap is 0.5 eV in r²SCAN (a full calculation, which looks between those k-points, may find it up to 1 eV narrower, or closed).", "The relaxed crystal is itself among the listed phases, one built by analogy with a form of Ca₂Sn.", "No moments survive from a start with parallel spins.", "The band gap is direct, at X.", "At its size, the gap in r²SCAN is typically 20 to 40% too narrow, by our tests, and can be under half the real one."]}, "run_times": {"relaxation_and_ground_state": ["r²SCAN single point, 2 runs (3 atoms): 5 s (5×5×5 k-mesh) and 6 s (4×4×4 k-mesh, spin-polarised) on 4 vCPUs (AMD EPYC).", "r²SCAN relaxation, 2 runs (3 atoms): 7 s (5×5×5 k-mesh, 4 steps) and 8 s (7×7×7 k-mesh, 2 steps) on 4 vCPUs (AMD EPYC).", "r²SCAN single point with band energies, 2 runs (3 atoms, 6×6×6 k-mesh): 6 s (bands at 4 k-points) and 8 s (bands at 47 k-points) on 4 vCPUs (AMD EPYC).", "r²SCAN+SOC single point with band energies (3 atoms, 5×5×5 k-mesh, bands at 9 k-points): 9 s on 4 vCPUs (AMD EPYC).", "Together these used 3.3 vCPU-minutes."]}}